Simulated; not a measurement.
{"formula": "ZrTiCu2Sn4", "space_group": "P4mm", "property": "plasma frequency and Fermi velocity", "method": {"name": "r²SCAN", "program": "The DFT code and BoltzTraP2 26.3.1", "known_error": "In our tests on 28 metals, its plasma frequencies missed the measured ones by 13% in the median and were mostly too high, most of all in the magnets Fe and FeSn, at 1.7 and 2.6 times the measured."}, "notes": ["BoltzTraP2 interpolated the bands from 798 irreducible k-points. The sums over the Fermi surface are at 300 K, without spin–orbit coupling. The plasma frequency is Drude's, unscreened. All electrons are taken to have one mean free path λ, which isn't calculated. Correlations that make electrons heavier are left out.", "The remaining notes are on the crystal's structure and ground state.", "r²SCAN puts grey tin, the reference for Sn, about 0.1 eV per atom too far below white tin, the metal (against the real difference in Mehl et al., arXiv:2010.07168). So a metal's formation energy can be about 0.1 eV too high for each Sn atom, as our fit to measured intermetallics also finds, with a wide scatter. That changes its energy above the hull only where elemental Sn is a competing phase."], "structure": {"cell": {"a": 4.123, "c": 9.112}, "sites": [["Zr", "1a", 0, 0, 0], ["Ti", "1b", 0.5, 0.5, 0.4994], ["Cu", "2c", 0.5, 0, 0.7414], ["Sn", "1a", 0, 0, 0.567], ["Sn", "1b", 0.5, 0.5, 0.9183], ["Sn", "2c", 0.5, 0, 0.2564]], "relaxed_in": "r²SCAN", "starting_structure": "a calculated one from the Open Quantum Materials Database"}, "values": {"plasma_frequency_eV": 3.85, "rms_fermi_velocity_1e5_m_per_s": 4.36, "resistivity_times_mean_free_path_1e-16_ohm_m2": 15.5, "lowest_plasma_frequency_eV": 3.14, "highest_plasma_frequency_eV": 4.16, "resistivity_times_mean_free_path_along_best_axis_1e-16_ohm_m2": 13.8, "resistivity_times_mean_free_path_along_worst_axis_1e-16_ohm_m2": 20.6}, "ground_state": {"method": "r²SCAN", "program": "dft", "energy_above_hull_meV_per_atom": 38, "magnetic_order": "none"}, "notes_on_the_results": {"notes": ["The plasma frequency is 4.16 eV in the ab plane and 3.14 along c, with a root mean square of 3.85. On their own k-mesh, these sums have 0.58 states per eV and atom at the Fermi level.", "The resistivity times λ is 13.8 × 10⁻¹⁶ Ω m² in the ab plane and 20.6 along c, with a harmonic mean of 15.5."]}, "run_times": {"this_property": ["r²SCAN single point with band energies, 2 runs (8 atoms, 294 k-points): 19 s (bands at 60 k-points) and 27 s (bands at 126 k-points) on 4 vCPUs (AMD EPYC).", "r²SCAN single point with band energies, 5 runs (8 atoms, 294 k-points): from 13 s (bands at 312 k-points) to 23 s (bands at 798 k-points) on 16 vCPUs (AMD EPYC), summing to 1.7 min.", "BoltzTraP2, band interpolation and Boltzmann transport, 4 runs (8 atoms, 4 bands): from 4 s (60 irreducible k-points) to 8 s (798 irreducible k-points) on 4 vCPUs (AMD EPYC), summing to 20 s.", "Together these used 32 vCPU-minutes."]}}